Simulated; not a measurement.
{"formula": "YFe4Ge6", "space_group": "I-42m", "property": "relaxed structure and formation energy", "method": {"name": "r²SCAN", "program": "dft", "known_error": "On magnetic metals in our tests, it missed measured formation enthalpies by 0.08 eV per atom and volumes by 2% on average. Its competing phases and elements may have used any of our builds. Put on one zero, their energies agreed within 0.13 meV per atom in nine of ten, but about one magnetic run in fifty ended in another state."}, "notes": ["A learned potential took the relaxation's first steps, and DFT finished it. No distortion of lower symmetry was looked for, except any that an order of spins or orbitals brings, so the crystal may be unstable against one.", "The hull is built from a list of measured and predicted phases of these elements, in the same method. Most of those were relaxed by a learned potential and then loosely by DFT, which in a few left the potential's cell as it was.", "In our tests the cohesive energies of 22 transition metals missed by 0.4 eV per atom on average, and a compound carries its elements' errors in proportion.", "A label such as Ge1 counts that element's sites, in the structure's order.", "The formation energy is relative to hcp Y (ferromagnetic in r²SCAN, unlike the real metal; the moments lower that metal by about 40 meV per Y atom), ferromagnetic bcc Fe and diamond Ge.", "Our list of phases has no other structure of this formula, so none was compared.", "r²SCAN puts the magnetic metals Cr, Fe and Co too low in energy beside many of their compounds, so one that has been made can seem unstable, most of all where that element is among its competing phases. In our tests, the formation energies of CoSb, Co₂P, Zr₂Co, HfCo₂, FeGe, FeSi and Cr₃Si lay about 0.1 to 0.2 eV per atom above measured ones, but those of Pt's alloys with Cr or Fe (CrPt₃, FePt, FePt₃ and Fe₃Pt) lay about as far below.", "r²SCAN can give a metal moments that are too large, or that the real one lacks, and can choose the wrong order."], "caution": "Some of these results are doubtful; see the notes after them.", "values": {"formation_energy_eV_per_atom": -0.125, "energy_above_hull_meV_per_atom": 108, "cohesive_energy_eV_per_atom": 4.31, "band_gap_eV": 0.0, "states_at_fermi_level_per_eV_per_atom": 0.09, "unenhanced_sommerfeld_coefficient_mJ_per_K2_per_mol_of_atoms": 0.22, "density_g_per_cm3": 7.35, "volume_Å3_per_atom": 15.37, "magnetic_order": "antiferromagnetic", "kind_of_order_is_decided_in_this_method": true, "net_moment_μB_per_formula_unit": 0.0, "dimensions_of_bonding": 3, "is_polar": false, "nearest_neighbours_Å": {"Fe–Ge": 2.29, "Y–Ge": 3.07}, "neighbours": {"Y": "12 Ge (4 at 3.07, 4 at 3.12 and 4 at 3.28 Å) and 4 Fe at 3.09 Å", "Fe": "6 Ge at 2.29 to 2.51 Å, 3 Fe (2 at 2.51 and 1 at 2.84 Å) and 1 Y at 3.09 Å", "Ge1": "4 Fe at 2.46 Å, 4 Ge at 2.87 Å and 2 Y at 3.12 Å", "Ge2": "4 Fe (1 at 2.29, 2 at 2.39 and 1 at 2.51 Å), 7 Ge (2 at 2.87, 1 at 3.28 and 4 at 3.33 Å) and 2 Y at 3.07 and 3.28 Å"}, "lowest_mixture_of_other_formulas": [{"formula": "YFe2Ge2", "space_group": "I4/mmm", "share_of_atoms": 0.455, "formation_energy_eV_per_atom": -0.473, "structure_is_from": "the Materials Project"}, {"formula": "Ge", "share_of_atoms": 0.303}, {"formula": "Fe3Ge", "space_group": "Pm-3m", "share_of_atoms": 0.242, "formation_energy_eV_per_atom": -0.075, "structure_is_from": "the Materials Project"}], "energy_above_that_mixture_meV_per_atom": 108}, "structure": {"cell": {"a": 6.237, "c": 8.692}, "sites": [["Y", "2a", 0, 0, 0], ["Fe", "8i", 0.1607, 0.1607, 0.4136], ["Ge", "4c", 0, 0.5, 0], ["Ge", "8i", 0.1857, 0.1857, 0.7018]], "relaxed_in": "r²SCAN", "before_relaxation": {"source": "a calculated one from the Open Quantum Materials Database", "space_group": "I-42m", "cell": {"a": 6.239, "c": 8.709}, "sites": [["Y", "2a", 0, 0, 0], ["Fe", "8i", 0.1632, 0.1632, 0.4155], ["Ge", "4c", 0, 0.5, 0], ["Ge", "8i", 0.1847, 0.1847, 0.7026]]}}, "notes_on_the_results": {"notes": ["The states at the Fermi level are averaged over about 0.1 eV. Its bands overlap so little that this average may be what gives it most of them, so they and the Sommerfeld coefficient are only rough.", "The relaxed crystal is itself among the listed phases, one from OQMD.", "In its magnetic order, a distortion shifts atoms by up to 0.07 Å, which is averaged out in the structure that is given.", "It has no gap, as the valence and conduction bands overlap, by at least 0.10 eV."]}, "run_times": {"relaxation_and_ground_state": ["The learned potential PET-OMat, first guess at the structure, which DFT may not use (11 atoms): 9 s on 4 vCPUs (AMD EPYC).", "r²SCAN single point, 8 runs (11 atoms): from 16 s (7×7×7 k-mesh, light settings) to 35 s (6×6×6 k-mesh, spin-polarised, light settings) on 4 vCPUs (AMD EPYC), summing to 3.4 min.", "r²SCAN single point, 18 runs (spin-polarised): from 13 s to 1.8 min (both of those: 11 atoms, 8×8×8 k-mesh) on 16 vCPUs, summing to 10 min.", "r²SCAN relaxation, 6 runs (spin-polarised): from 17 s (11 atoms, 6×6×6 k-mesh, 5 steps) to 49 s (11 atoms, 6×6×6 k-mesh, 6 steps) on 16 vCPUs (AMD EPYC), summing to 3.2 min.", "r²SCAN single point (22 atoms, 192 k-points, spin-polarised, light settings): 11 min on 16 vCPUs (AMD EPYC).", "r²SCAN single point with band energies, 3 runs (22 atoms, 256 k-points, spin-polarised): from 60 s (bands at 12 k-points) to 2.0 min (bands at 139 k-points) on 16 vCPUs (AMD EPYC), summing to 4.2 min.", "Together these used 8.0 vCPU-hours."]}}